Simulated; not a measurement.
{"formula": "Fr2LiCeI6", "space_group": "Fm-3m", "property": "Bader charges", "method": {"name": "r²SCAN+U (U = 1 eV on Ce), with Bader's analysis of the density", "program": "our DFT code", "known_error": "In our tests on over 100 crystals, our DFT code's and VASP's mean charges of an element differed by 0.01 e in the median, and by about 0.3 e at most, in perchlorates, where our DFT code's match a calculation with all the electrons."}, "notes": ["A Bader charge is not an oxidation state: in a salt it's usually smaller, and in an alloy it also counts how the atoms share the space.", "Our own script averages the atoms' charges, and gives any maximum of the density on a bond between two like atoms of a non-metal or metalloid to those atoms.", "The values leave out spin–orbit coupling.", "The remaining notes are on the crystal's structure and ground state.", "Nearly all the compounds of Fr from which the hull is built are copies of like elements' compounds, so a missing competing phase is likelier than usual.", "In our tests on UO₂, CeO₂ and CeF₃, the gap in r²SCAN+U was about 1 to 3 eV too narrow (against the measured gaps in Chen and Kaltsoyannis, J. Phys. Chem. C 126, 11426, 2022; Lukens et al., Chemical Science, 2023; and Itoh et al., Journal of Luminescence, 2009).", "r²SCAN+U can choose the wrong magnetic order, or give one to a crystal that really has none."], "caution": "The crystal's structure or ground state is in some doubt; see the notes after the results.", "values": {"mean_charges_e": {"Fr": 0.87, "Li": 0.92, "Ce": 1.85, "I": -0.75}, "mean_basin_volumes_Å3": {"Fr": 49.1, "Li": 4.3, "Ce": 22.0, "I": 55.1}}, "structure": {"cell": {"a": 12.239}, "sites": [["Fr", "8c", 0.25, 0.25, 0.25], ["Li", "4a", 0, 0, 0], ["Ce", "4b", 0.5, 0.5, 0.5], ["I", "24e", 0.2446, 0, 0]], "relaxed_in": "r²SCAN+U (U = 1 eV on Ce)", "starting_structure": "a guess, made by putting other elements into another crystal's structure, with its cell estimated from like compounds, by learned potentials and a fit to DFT's volumes"}, "ground_state": {"method": "r²SCAN+U", "program": "our DFT code", "energy_above_hull_meV_per_atom": 0, "magnetic_order": "ferromagnetic", "kind_of_order_is_decided_in_this_method": false}, "notes_on_the_results": {"notes": ["The remaining notes are on the crystal's structure and ground state.", "The competing phase LiI in space group P6_3mc has its ions in tetrahedra, and isn't the usual form, which is rock salt.", "The magnetic order is undecided, since the lowest states are too close to rank with confidence. The spins lie 8.7 Å or more apart and hardly couple, so they would be paramagnetic at all but the lowest temperatures."]}, "run_times": {"this_property": ["Our DFT code, r²SCAN+U single point with Bader charges (10 atoms, 128 k-points, spin-polarised): 78 s on 4 vCPUs (Intel Xeon)."]}}